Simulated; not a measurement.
{"formula": "VFeIrGa", "space_group": "F-43m", "property": "plasma frequency and Fermi velocity", "method": {"name": "r²SCAN", "program": "The DFT code and BoltzTraP2 26.3.1", "known_error": "In our tests on 28 metals, its plasma frequencies missed the measured ones by 13% in the median and were mostly too high, most of all in the magnets Fe and FeSn, at 1.7 and 2.6 times the measured."}, "notes": ["BoltzTraP2 interpolated the bands from 450 irreducible k-points. The sums over the Fermi surface are at 300 K, without spin–orbit coupling, averaged over magnetic domains. The plasma frequency is Drude's, unscreened. All electrons are taken to have one mean free path λ, which isn't calculated. Correlations that make electrons heavier are left out.", "These are the figures of the magnetic order that is given, and can change much with that order.", "The remaining notes are on the crystal's structure and ground state.", "r²SCAN puts the magnetic metals Cr, Fe and Co too low in energy beside many of their compounds, so one that has been made can seem unstable, most of all where that element is among its competing phases.", "r²SCAN can give a metal moments that are too large, or that the real one lacks, and can choose the wrong order."], "caution": "The crystal's structure or ground state is in some doubt; see the notes after the results.", "values": {"plasma_frequency_eV": 2.61, "rms_fermi_velocity_1e5_m_per_s": 3.06, "resistivity_times_mean_free_path_1e-16_ohm_m2": 24.0}, "structure": {"cell": {"a": 5.95}, "sites": [["V", "4a", 0, 0, 0], ["Fe", "4c", 0.25, 0.25, 0.25], ["Ir", "4d", 0.75, 0.75, 0.75], ["Ga", "4b", 0.5, 0.5, 0.5]], "relaxed_in": "r²SCAN", "starting_structure": "a calculated one from the Open Quantum Materials Database"}, "ground_state": {"method": "r²SCAN", "program": "dft", "energy_above_hull_meV_per_atom": 14, "magnetic_order": "antiferromagnetic"}, "notes_on_the_results": {"notes": ["On their own k-mesh, these sums have 0.37 states per eV and atom at the Fermi level.", "The remaining notes are on the crystal's structure and ground state.", "In its magnetic order, a distortion strains the crystal by up to 2.2%, which is averaged out in the structure that is given."]}, "run_times": {"this_property": ["r²SCAN single point with band energies, 5 runs (8 atoms, 810 k-points, spin-polarised): from 15 s (bands at 75 k-points) to 39 s (bands at 320 k-points) on 16 vCPUs, summing to 2.4 min.", "BoltzTraP2, band interpolation and Boltzmann transport, 3 runs (8 atoms, 10 bands): from 4 s (75 irreducible k-points) to 5 s (450 irreducible k-points) on 4 vCPUs (AMD EPYC), summing to 14 s.", "Together these used 39 vCPU-minutes."]}}